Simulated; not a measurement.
{"formula": "CsIn(SO4)2", "space_group": "P-3", "property": "Bader charges", "method": {"name": "r²SCAN, with Bader's analysis of the density", "program": "our DFT code", "known_error": "In our tests on over 100 crystals, our DFT code's and VASP's mean charges of an element differed by 0.01 e in the median, and by about 0.3 e at most, in perchlorates, where our DFT code's match a calculation with all the electrons."}, "notes": ["A Bader charge is not an oxidation state: in a salt it's usually smaller, and in an alloy it also counts how the atoms share the space.", "Our own script averages the atoms' charges, and gives any maximum of the density on a bond between two like atoms of a non-metal or metalloid to those atoms.", "The remaining notes are on the crystal's structure and ground state.", "The gap in r²SCAN is typically 20 to 30% too narrow, by our tests."], "structure": {"cell": {"a": 4.991, "c": 8.946}, "sites": [["Cs", "1a", 0, 0, 0], ["In", "1b", 0, 0, 0.5], ["S", "2d", "1/3", "2/3", 0.3], ["O", "2d", "1/3", "2/3", 0.1377], ["O", "6g", 0.0689, 0.3721, 0.3564]], "relaxed_in": "r²SCAN", "starting_structure": "a calculated one, made by putting other elements into a structure from the Materials Project or the Crystallography Open Database and relaxing it with the learned potential PET-OMat"}, "values": {"mean_charges_e": {"Cs": 0.93, "In": 2.17, "S": 4.1, "O": -1.41}, "mean_basin_volumes_Å3": {"Cs": 36.4, "In": 11.2, "S": 3.5, "O": 16.3}}, "ground_state": {"method": "r²SCAN", "program": "our DFT code", "energy_above_hull_meV_per_atom": 0, "magnetic_order": "none"}, "notes_on_the_results": {"notes": ["The basins leave out 4% of the cell, where the density is under 0.001 electrons per bohr³."]}, "run_times": {"this_property": ["Our DFT code, r²SCAN single point with Bader charges (12 atoms, 243 k-points): 22 s on 4 vCPUs (Intel Xeon)."]}}